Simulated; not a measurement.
{"formula": "C26H16N2S2", "space_group": "P-1", "property": "band gap", "method": {"name": "HSE06, without phonons or spin–orbit coupling, but for the values that name the coupling", "program": "dft", "known_error": ""}, "notes": ["Coordinates of k are in the reciprocal axes of the conventional cell."], "values": {"band_gap_eV": 2.18, "gap_type": "direct", "valence_top_at": "zone-boundary point k = (0.5, 0.5, 0.5)", "conduction_bottom_at": "zone-boundary point k = (0.5, 0.5, 0.5)", "least_direct_gap_eV": 2.18, "band_gap_with_spin_orbit_eV": 2.18}, "structure": {"cell": {"a": 6.081, "b": 7.96, "c": 9.909, "alpha": 84.4, "beta": 75.17, "gamma": 76.93}, "sites": [["C", "2i", 0.0471, 0.0116, 0.0568], ["C", "2i", 0.0537, 0.3799, 0.7885], ["C", "2i", 0.0634, 0.3143, 0.6596], ["C", "2i", 0.0787, 0.1818, 0.4081], ["C", "2i", 0.1064, 0.1038, 0.2774], ["C", "2i", 0.1296, 0.7233, 0.5185], ["C", "2i", 0.1419, 0.6526, 0.3916], ["C", "2i", 0.1507, 0.5236, 0.1369], ["C", "2i", 0.262, 0.9368, 0.0817], ["C", "2i", 0.274, 0.1604, 0.4676], ["C", "2i", 0.2955, 0.9883, 0.2051], ["C", "2i", 0.3495, 0.5539, 0.3121], ["C", "2i", 0.3533, 0.4906, 0.1873], ["H", "2i", 0.1574, 0.4721, 0.0383], ["H", "2i", 0.2113, 0.351, 0.8262], ["H", "2i", 0.2875, 0.7051, 0.555], ["H", "2i", 0.3908, 0.8461, 0.0125], ["H", "2i", 0.4411, 0.0882, 0.4113], ["H", "2i", 0.4509, 0.938, 0.2429], ["H", "2i", 0.5054, 0.5321, 0.351], ["H", "2i", 0.5132, 0.4149, 0.1269], ["N", "2i", 0.269, 0.2205, 0.587], ["S", "2i", 0.1139, 0.8521, 0.8106]], "relaxed_in": "r²SCAN+rVV10", "starting_structure": "a measured one from the Crystallography Open Database"}, "ground_state": {"method": "r²SCAN+rVV10", "program": "dft", "energy_above_hull_meV_per_atom": 201, "band_gap_eV": 1.69, "magnetic_order": "none"}, "notes_on_the_results": {"notes": ["The conduction bands are as low at the zone-boundary point k = (0.5, 0, 0), to within 0.01 eV.", "Spin–orbit coupling doesn't change the gap in r²SCAN on this structure, and so is taken not to change HSE06's.", "The remaining notes are on the crystal's structure and ground state.", "Its volume ends 6% smaller than in the measured structure from which it began. The calculation leaves out thermal and zero-point expansion."]}, "run_times": {"this_property": ["HSE06 single point with band energies (46 atoms, 24 k-points, bands at 8 k-points): 20 s on 32 vCPUs (AMD EPYC).", "r²SCAN single point, 2 runs (46 atoms): 6 s (24 k-points) and 14 s (96 k-points) on 16 vCPUs (AMD EPYC).", "r²SCAN single point with band energies, 3 runs (46 atoms, 24 k-points): from 10 s (bands at 30 k-points) to 13 s (bands at 104 k-points) on 16 vCPUs (AMD EPYC), summing to 36 s.", "r²SCAN+SOC single point with band energies (46 atoms, 24 k-points, with a search for the band edges over many further k-points): 15 s on 16 vCPUs (AMD EPYC).", "Together these used 30 vCPU-minutes.", "Of these, the runs added for a study of the band edges with spin–orbit coupling (methods run: r²SCAN, r²SCAN+SOC) used 19 vCPU-minutes.", "A calculation may also rest on runs that weren't added for it."]}}